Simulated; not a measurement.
{"formula": "RbLuAs2S7", "space_group": "C2", "property": "relaxed structure and formation energy", "method": {"name": "r²SCAN+rVV10", "program": "dft"}, "notes": ["A learned potential took the relaxation's first steps, and DFT finished it. No distortion of lower symmetry was looked for, except any that an order of spins or orbitals brings, so the crystal may be unstable against one.", "The hull is built from a list of measured and predicted phases of these elements, in the same method. Most of those were relaxed by a learned potential and then loosely by DFT, which in a few left the potential's cell as it was.", "A label such as S1 counts that element's sites, in the structure's order.", "Our list of phases has no other structure of this formula, so none was compared.", "The gap in r²SCAN+rVV10 is typically 20 to 30% too narrow, by our tests."], "values": {"formation_energy_eV_per_atom": -0.81, "energy_above_hull_meV_per_atom": 53, "cohesive_energy_eV_per_atom": 3.82, "band_gap_eV": 1.89, "gap_is_direct": true, "least_direct_gap_eV": 1.89, "density_g_per_cm3": 3.54, "volume_Å3_per_atom": 27.07, "magnetic_order": "none", "dimensions_of_bonding": 3, "is_polar": true, "nearest_neighbours_Å": {"As–S": 2.14, "Lu–S": 2.66, "Rb–S": 3.5}, "neighbours": {"Rb": "10 S at 3.50 to 4.06 Å [2 more S at 4.33 Å]", "Lu": "6 S (2 at 2.66, 2 at 2.68 and 2 at 2.70 Å) and 2 As at 3.29 Å", "As": "4 S (2 at 2.14, 1 at 2.15 and 1 at 2.27 Å) and 1 Lu at 3.29 Å", "S1": "2 As at 2.27 Å (104° apart) and 2 Rb at 3.50 Å", "S2 and S4": "1 As at 2.14 Å, 1 Lu at 2.68 to 2.70 Å and 1 Rb at 3.53 to 3.65 Å", "S3": "1 As at 2.15 Å, 1 Lu at 2.66 Å and 2 Rb at 3.79 and 4.06 Å"}, "shortest_distances_of_other_pairs_Å": {"Rb–As": 4.26}, "lowest_mixture_of_other_formulas": [{"formula": "RbAsS3", "space_group": "P2_1", "share_of_atoms": 0.455, "formation_energy_eV_per_atom": -0.645, "structure_is_by_analogy": true}, {"formula": "As2S3", "space_group": "P2_1/c", "share_of_atoms": 0.227, "formation_energy_eV_per_atom": -0.172, "structure_is_from": "the Materials Project"}, {"formula": "Lu2S3", "space_group": "Fddd", "share_of_atoms": 0.227, "formation_energy_eV_per_atom": -2.335, "structure_is_by_analogy": true}, {"formula": "S", "share_of_atoms": 0.091}], "energy_above_that_mixture_meV_per_atom": 53}, "structure": {"cell": {"a": 9.104, "b": 10.212, "c": 6.482, "beta": 98.76}, "sites": [["Rb", "2a", 0, 0, 0], ["Lu", "2b", 0, 0.6158, 0.5], ["As", "4c", 0.1964, 0.265, 0.5918], ["S", "2b", 0, 0.1283, 0.5], ["S", "4c", 0.1334, 0.4316, 0.7584], ["S", "4c", 0.162, 0.6425, 0.1934], ["S", "4c", 0.2012, 0.7907, 0.6816]], "relaxed_in": "r²SCAN+rVV10", "before_relaxation": {"source": "a calculated one from the Open Quantum Materials Database", "space_group": "C2", "cell": {"a": 9.204, "b": 10.374, "c": 6.723, "beta": 98.91}, "sites": [["Rb", "2a", 0, 0, 0], ["Lu", "2b", 0, 0.6002, 0.5], ["As", "4c", 0.1984, 0.2505, 0.5904], ["S", "2b", 0, 0.1166, 0.5], ["S", "4c", 0.137, 0.418, 0.7513], ["S", "4c", 0.1614, 0.6256, 0.203], ["S", "4c", 0.1983, 0.7743, 0.6751]]}}, "notes_on_the_results": {"notes": ["Through its 6 S, Lu shares edges with 2 As, and corners with 2 As. Through its 4 S, As shares an edge with 1 Lu, and corners with 1 Lu and 1 As (As–S–As 104°). That count leaves out Rb.", "The formation energy is relative to bcc Rb, hcp Lu (ferromagnetic in r²SCAN+rVV10, unlike the real metal; the moments lower that metal by about 25 meV per Lu atom), grey As and orthorhombic S₈.", "No moments survive from a start with parallel spins.", "The band gap is direct, at Γ."], "on_the_method": {"known_error": "On compounds with a large volume per atom in our tests, it missed measured formation enthalpies by 0.06 eV per atom and volumes by 1.7% on average. Its competing phases and elements may have used any of our builds. Put on one zero, their energies agreed within 0.13 meV per atom in nine of ten, but about one magnetic run in fifty ended in another state."}}, "run_times": {"relaxation_and_ground_state": ["The learned potential PET-MAD, first guess at the structure, which DFT may not use (11 atoms): 13 s on 4 vCPUs (AMD EPYC).", "r²SCAN+rVV10 single point (11 atoms, 36 k-points, spin-polarised): 11 s on 4 vCPUs (AMD EPYC).", "r²SCAN+rVV10 single point (11 atoms, 144 k-points): 6 s on 16 vCPUs (AMD EPYC).", "r²SCAN+rVV10 relaxation (11 atoms, 36 k-points, 8 steps): 9 s on 16 vCPUs (AMD EPYC).", "r²SCAN+rVV10 single point with band energies (11 atoms, 36 k-points, bands at 86 k-points): 8 s on 16 vCPUs (AMD EPYC).", "r²SCAN+rVV10 single point with band energies (11 atoms, 36 k-points, bands at 5 k-points): 9 s on 4 vCPUs (AMD EPYC).", "Together these used 8.3 vCPU-minutes."]}}